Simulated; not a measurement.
{"formula": "BaPa2N4", "space_group": "Fd-3m", "property": "refractive index and optical absorption", "method": {"name": "r²SCAN with spin–orbit coupling, by independent particles, with the shift that would give HSE06's gap without the coupling, and without excitons, local fields or phonons", "program": "dft", "known_error": "In our tests it missed 15 measured gaps of compounds of Tl, Pb or Bi by 0.4 eV on average, mostly too low, and eight refractive indices were 4% too high."}, "notes": ["Each transition is smeared by 0.1 eV, which limits how well an onset is placed.", "r²SCAN misplaces the f levels of Pa, so the transitions from or to them are unreliable.", "The remaining notes are on the crystal's structure and ground state.", "Few compounds of Pa have been made, so a missing competing phase is likelier than usual.", "The gap in r²SCAN is typically 20 to 30% too narrow, by our tests.", "With spin–orbit coupling a gap in r²SCAN is usually too narrow, so it needn't be nearer the real one than the gap without."], "structure": {"origin_choice": 2, "cell": {"a": 10.177}, "sites": [["Ba", "8a", 0.125, 0.125, 0.125], ["Pa", "16d", 0.5, 0.5, 0.5], ["N", "32e", 0.276, 0.276, 0.276]], "relaxed_in": "r²SCAN", "starting_structure": "a calculated one from the Open Quantum Materials Database"}, "values": {"refractive_index_at_long_wavelengths": 2.53, "electronic_permittivity": 6.4, "refractive_index_at_589_nm": 2.68, "abbe_number": 12, "onset_of_direct_absorption_at_1_per_μm_eV": 3.28, "onset_above_band_gap_eV": 0.18, "onset_of_direct_absorption_at_10_per_μm_eV": 3.58, "direct_absorption_at_589_nm_per_μm": 0, "efficiency_of_an_ideal_solar_cell_0.5_μm_thick_by_direct_absorption_percent": 2.5}, "ground_state": {"method": "r²SCAN", "program": "dft", "energy_above_hull_meV_per_atom": 0, "magnetic_order": "none"}, "notes_on_the_results": {"notes": ["Every transition is moved up by 0.77 eV, which without the coupling would make the least direct gap 3.42 eV, as in HSE06. The coupling narrows r²SCAN's least direct gap by 0.33 eV, to 2.32 eV, which the shift makes 3.10 eV. It narrows r²SCAN's band gap by 0.33 eV, and the same change turns the 3.42 eV in HSE06 into 3.10 eV.", "Up to 10 eV, the mean ε₂, smoothed by 0.1 eV, has peaks of 8.0 at 4.4 eV, 9.0 at 6.1 eV and 5.4 at 8.7 eV.", "Sunlight (AM1.5G) offers 1.4 mA/cm² above the band gap of 3.10 eV, of which a film 500 nm thick on a mirror, with no reflection at its front, absorbs 1.0. With only the radiative loss of a perfect absorber with that gap, a film's efficiency would be 2.5%.", "Without the coupling, by the same functional and shift, absorption would reach 1 per μm at 3.59 eV, which is 0.17 eV above its band gap of 3.42 eV; the index at 589 nm would be 2.68; the Abbe number would be 13.0; a film's efficiency would be 0.9%."]}, "run_times": {"this_property": ["r²SCAN single point (14 atoms, 4×4×4 k-mesh): 13 s on 4 vCPUs (Intel Xeon).", "HSE06 single point with band energies (14 atoms, 4×4×4 k-mesh, bands at 2 k-points): 73 s on 16 vCPUs (Intel Xeon).", "r²SCAN+SOC single point with band energies (14 atoms, 4×4×4 k-mesh, with a search for the band edges over many further k-points): 12 s on 16 vCPUs (Intel Xeon).", "r²SCAN+SOC single point with independent-particle optics (14 atoms, 4×4×4 k-mesh, 24×24×24 k-mesh for the optics, 220 empty bands): 53 min on 32 vCPUs (Intel Xeon).", "r²SCAN single point with independent-particle optics (14 atoms, 4×4×4 k-mesh, 24×24×24 k-mesh for the optics, 166 bands): 56 s on 16 vCPUs (Intel Xeon).", "r²SCAN single point with independent-particle optics (14 atoms, 4×4×4 k-mesh, 166 bands, k·p interpolation between the k-points): 70 s on 4 vCPUs (Intel Xeon).", "Together these used 29 vCPU-hours."]}}